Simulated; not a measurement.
{"formula": "Cu2ScInO4", "space_group": "P-3m1", "property": "point defect", "of": {"defect": "Cu vacancy"}, "method": {"name": "DD-RSH-CAM supercell at one k-point, with the atoms held where r²SCAN left them after a search in PBEsol, and corrected for its size", "program": "VASP 6.6.1, with our DFT code for the band gap and the permittivities, and pydefect 0.10.1 for the correction"}, "notes": ["Charges from +1 to −1 were calculated, in a supercell of 72 atoms whose images lie 9.8 Å apart. There, at one mean-value k-point, away from Γ, VASP relaxed nine defect structures with PBEsol, and then, with r²SCAN, the best at each charge that the defect held. A relaxation stops, often at its first step in the second functional, once it is predicted to gain under 4 meV more in the first or 8 meV in the second, and that gain is counted. One that runs out of steps may have up to 50 meV left. The size correction (after Kumagai and Oba) uses a static permittivity of 7.3 to 12.2 by axis.", "The remaining notes are on the crystal's structure and ground state.", "r²SCAN binds monovalent Cu in oxides too weakly against divalent Cu and the metal, by about 0.1 eV for each Cu atom in our test against measurement. So it makes Cu₂O unstable against CuO and Cu, though the real one is stable.", "r²SCAN puts Cu's and Ag's filled d levels too high, so such a compound's gap is typically 0.8 to 1.5 eV too narrow, and can close."], "caution": "Some of these results are doubtful; see the notes after them.", "values": {"host_band_gap_eV": 2.89, "stable_charges": [0, -1], "transition_levels": [{"charges": "0/-1", "above_valence_band_eV": null, "below_conduction_band_eV": null}]}, "structure": {"cell": {"a": 3.26, "c": 11.46}, "sites": [["Cu", "2d", "1/3", "2/3", 0.2455], ["Sc", "1a", 0, 0, 0], ["In", "1b", 0, 0, 0.5], ["O", "2d", "1/3", "2/3", 0.0871], ["O", "2d", "1/3", "2/3", 0.4056]], "relaxed_in": "r²SCAN", "starting_structure": "a calculated one from the Open Quantum Materials Database"}, "ground_state": {"method": "r²SCAN", "program": "our DFT code", "energy_above_hull_meV_per_atom": 19, "magnetic_order": "none"}, "notes_on_the_results": {"notes": ["VASP then ran DD-RSH-CAM on two of the defect's structures and on the perfect cell, with the atoms held. Those are the states that were stable in r²SCAN or might become so, and the hybrid hasn't tested any other charge. The valence-band top is the perfect cell's highest level, moved by r²SCAN's step from its k-point to the true top, and the gap of 2.9 eV is DD-RSH-CAM's by our DFT code. DD-RSH-CAM's share of exact exchange falls from 100% at short range to 19% at long range, which is the inverse of the crystal's electronic permittivity, and is half way between at 0.4 Å. In our tests DD-RSH-CAM gives Cu₂O its measured gap, but makes those of CuCl, CuBr and CuI 0.5 to 0.8 eV too wide.", "A carrier that is widely spread in r²SCAN isn't shown to be localised in the hybrid. In so small a cell its exchange with itself and the size correction then make its level too deep, so that isn't settled. In our tests such acceptors came out 0.15 to 0.35 eV deeper than measured.", "As the Fermi level rises through the gap, the defect's charge goes from 0 to −1. (0/−1) isn't settled, and came out 1.76 eV above the valence-band top and 1.13 eV below the conduction-band bottom. No positive state was found to be stable in the gap.", "Counting from the valence-band top, the study from r²SCAN's energies, in HSE06's gap of 2.1 eV, has (0/−1) at 0.05 eV. That puts (0/−1) 2.06 eV below HSE06's conduction-band bottom.", "At a charge of −1, its 2 nearest O (at first 1.82 Å away) move about 0.05 Å outwards. At a charge of 0, with one unpaired electron and 94% of the atoms' spin on eight Cu, its 2 nearest O (at first 1.82 Å away) move about 0.05 Å outwards."], "on_the_method": {"known_error": "This sort of defect wasn't checked systematically, but donors' levels deeper than 0.1 eV were 0.4 eV from measured ones on average, and anion vacancies' 0.2 eV."}}, "run_times": {"this_property": ["Our DFT code, r²SCAN DFPT permittivity and Born charges with their ground state (8 atoms, 192 k-points, further k-points of its own for the field's response): 17 s on 16 vCPUs (AMD EPYC).", "Our DFT code, RPA@r²SCAN dielectric matrix at one q-point with its ground state (8 atoms, 9 k-points, 947 empty bands, 150 eV screening cutoff): 8 s on 16 vCPUs (Intel Xeon).", "Our DFT code, DD-RSH-CAM single point (8 atoms, 192 k-points): 39 s on 16 vCPUs (Intel Xeon).", "Our DFT code, DD-RSH-CAM's screened stand-in single point with band energies (8 atoms, 192 k-points, bands at 4 k-points): 72 s on 16 vCPUs (Intel Xeon).", "Our DFT code, r²SCAN single point (8 atoms, 98 k-points): 5 s on 4 vCPUs (Intel Xeon).", "Our DFT code, HSE06 single point with band energies (8 atoms, 192 k-points, bands at 4 k-points): 53 s on 16 vCPUs (Intel Xeon).", "Our DFT code, r²SCAN single point with band energies (8 atoms, 225 k-points, bands at 4 k-points): 4 s on 4 vCPUs (Intel Xeon).", "Our DFT code, r²SCAN DFPT Γ-point phonons, permittivity and Born charges with their ground state (8 atoms, 192 k-points, further k-points of its own for the field's response): 23 s on 16 vCPUs (AMD EPYC).", "pydefect, finite-size charge corrections, 10 runs: 2 to 3 s each on 4 vCPUs, summing to 22 s.", "Its runs, timed or not, include those on the perfect crystal, and the semilocal search for the defect's structures."]}}